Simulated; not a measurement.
{"subject": "A step of wet etching: the Si–Ge bond of Si(GeH₃)₃–GeH₃, attacked in water by HF₂⁻ with NH₄⁺, with 3 further water molecules", "context": "The cluster is a free molecule that stands for one site of SiGe, with no lattice to hold it. The etchant is met in buffered HF. Clusters and etchants are crossed systematically, so this needn't be a workable etch, and one step's rate isn't a film's etch rate.", "cluster_smiles": "[GeH3][Si:1]([GeH3])([GeH3])[GeH3:2]", "etchant_smiles": "[F-:3].F.[NH4+]", "numbered_atoms": "1 is the centre, 2 leaves it, and 3 or an atom like it attacks. Protons on N, O, S and halogens are free to move, so the names are of the starting forms.", "total_charge": 0, "method": {"search": "A learned potential (OrbMol-v2), with a correction for the solvent that we fitted to DFT, searched at random for the complexes, intermediates and saddles, with protons passing directly or by way of the other molecules. It kept only paths on which the named etchant breaks the named bond, though a water may bind the centre too, and which leave the cluster's other bonds whole. So an attack by another of the molecules, on another bond or on a capping group may be faster. Most of that search ran on a quicker network that we taught to copy the potential, which then refined the lowest. All structures are closed shells, so no path by way of radicals, or of the solid's own electrons and holes, was searched.", "structures_and_vibrations": "B3LYP-D4 in PySCF, in a C-PCM continuum of water with SMD's radii (but at least 2 Å for metals), then converged the lowest candidates, followed each saddle downhill to both its ends by relaxations in short steps, and gave the vibrations, by differences of its forces. Its basis is def2-SVP on H to F, and def2-TZVP on heavier atoms without the main groups' f functions, with diffuse functions on N, chalcogens and halogens. Every structure, vibration and energy here is from DFT or beyond. ", "energies": "Final energies are single points by PySCF, in the def2-TZVPD basis with density fitting, in SMD's continuum of water at 25 °C, with SMD18's radii for Br and I and at least 2 Å for each metal. Elements past Kr have def2's scalar-relativistic core potentials, and there is no other relativity, no spin–orbit coupling and no counterpoise correction. The second continuum is C-PCM, with 1.2 times the van der Waals radii (1.32 Å for H, and at least 2.4 Å for metals) and no surface tensions. The values in a vacuum are on the same structures. There most ions with two or more negative charges don't bind their last electrons, which only the basis holds in. CCSD(T) is a composite estimate of its basis limit in a vacuum, with ωB97M-V's solvation energy added: Hartree–Fock in quadruple zeta, MP2's correlation extrapolated from triple and quadruple zeta (both by PySCF), and Psi4's DLPNO-CCSD(T) less its local MP2 in triple zeta, with its normal cut-offs, but for a tight one on pairs and looser ones on triples. The bases are jun-cc-pV(n+d)Z for H, B to F and Al to Cl, cc-pwCVnZ for the d block, and aug-cc-pwCVnZ less its highest diffuse shell for the heavier p block, with core potentials from Cu on. The d block's outer cores and the heavier p block's d shells are correlated, and other cores are frozen. On 14 small reactions of ours, the local approximation was 0.014 eV (0.6% of their mean size) from canonical CCSD(T) on average, and at most 0.04 eV (3%), and bound every complex a little too weakly.", "charges_and_bond_orders": "Charges, Wiberg's bond orders (both in intrinsic atomic orbitals) and frontier levels are ωB97M-V's in SMD. Atoms are numbered by their lines in that point's own structure, and angles are in degrees.", "free_energies": "A free energy adds to each method's energy the zero-point and thermal terms of a rigid rotor and harmonic oscillator, with Grimme's free-rotor entropy for soft modes, at 1 mol/L. Each state is the lowest arrangement that was found for it, with no symmetry number or entropy of conformers, so values are for one bond. Changes of conformer and of hydrogen bonds, the moves of protons away from an intermediate's centre or within the reactants' and products' complexes, and a metal's uptake of water are all taken to be fast.", "barriers_and_rates": "The barrier is the largest rise in free energy along the path, from the separate reactants, their complex, or any intermediate that is reached before that rise's top. B3LYP-D4, with estimated thermal terms, judges which minima off the path are so reached. But where such a minimum seemed deep enough to raise the barrier, and its way in lay within about 30 kJ/mol of that top, ωB97M-V at 25 °C settles it for all methods. Every method's barrier is along the path that is lowest by ωB97M-V, which needn't be its own lowest. Rates are Eyring's, with no tunnelling or recrossing. The continuum is that of pure water at 25 °C at every temperature, which is a rough stand-in for a hot or concentrated bath, and its own entropy is counted in the energy. Bringing molecules together costs a gas's entropy here, so a barrier from the separate reactants probably grows too fast with temperature, by roughly 15 kJ/mol in 100 K, and these rates give no reliable activation energy."}, "known_errors": "These calculations missed their check against measurements, in every method. On 31 measured rates of molecules in water, ωB97M-V's barriers are 13 kJ/mol (17%) off on average, which is over a hundredfold in rate. It orders 49 of 53 clearly different pairs of molecules' rates rightly, but its differences are about as far off as the measured ones are large. Against 19 etch rates of Si, Ge and their compounds, each taken as one site's barrier, it's 27 kJ/mol (30%) off, and orders only 16 of 21 clear pairs rightly, so it doesn't predict selectivities. Its 22 activation energies are 30 kJ/mol (51%) too low on average. No molecule tested an oxidation, fluoride's attack on Si, or any bond of Si or Ge but Si–O, and nothing tested HfO₂, ZrO₂, a low-k film or any III–V compound but AlN. For bonds of Ge, ωB97M-V rightly makes SiGe slower than Si in TMAH, but with a barrier 40 kJ/mol (46%) too high. That of Ge in H₂O₂ is 57 (83%) too high, which wrongly makes it slower than Si there, though it really etches far faster. In our own tests, three new searches in place of the one, with an earlier and less thorough way of following them up, moved 102 barriers by 4 kJ/mol (6%) on average, 13 of them by over 10, and by at most 26. Converging and vibrating the structures again in a triple-zeta basis on every atom moved 21 smaller cases' barriers by 1.2 kJ/mol (1.4%) on average, and by at most 4. The forces leave out the grid's response. Adding it, on a finer grid, moved 34 structures' free energies by 0.3 kJ/mol on average (0.4% of a typical barrier), and by at most 3.", "separate_reactants": {"about": "The zero of every level is the cluster alone at 1 mol/L, and the etchant together with its waters at 1 mol/L, each in the continuum. That leaves out the coming together of HF₂⁻ and NH₄⁺ from a dilute bath, whose free energy is +11 kJ/mol by ωB97M-V at 1 mol/L, from three waters round each.", "cluster": {"centre": "Si2", "centre's_charge": -0.01, "centre's_neighbours": [{"atoms": "Si2–Ge5", "group": "GeH₃, which leaves", "length_ang": 2.39, "bond_order": 0.99, "charge": 0.26}, {"atoms": "Si2–Ge1", "group": "GeH₃", "length_ang": 2.391, "bond_order": 0.99, "charge": 0.26, "angle_from_the_leaving_atom": 110}, {"atoms": "Si2–Ge3", "group": "GeH₃", "length_ang": 2.39, "bond_order": 0.99, "charge": 0.26, "angle_from_the_leaving_atom": 110}, {"atoms": "Si2–Ge4", "group": "GeH₃", "length_ang": 2.39, "bond_order": 0.99, "charge": 0.26, "angle_from_the_leaving_atom": 109}], "highest_filled_eV": -9.429, "lowest_empty_eV": 1.187}, "etchant_with_its_waters": {"molecules": "HF₂⁻ + NH₄⁺ + 3 H₂O", "highest_filled_eV": -11.541}}, "mechanism": "direct: no adduct of the new group was found to lie on the path", "lowest_path_found": [{"point": "the reactants' complex", "molecules": "Ge₄SiH₁₂ + HF₂⁻ + NH₄⁺ + 3 H₂O", "free_energy_at_25_C_kJ_per_mol": {"ωB97M-V": 26.7, "PBE0-D3(BJ)": 24.2, "r²SCAN-D4": 28.2, "LC-ωPBE-D3(BJ)": 22.0, "ωB97M-V in C-PCM": 53.0}, "energy_without_thermal_terms_by_ωB97M-V_kJ_per_mol": -29.1, "centre": "Si2", "centre's_charge": -0.02, "centre's_neighbours": [{"atoms": "Si2–Ge5", "group": "GeH₃, which leaves", "length_ang": 2.391, "bond_order": 0.99, "charge": 0.24}, {"atoms": "Si2–Ge1", "group": "GeH₃", "length_ang": 2.391, "bond_order": 0.99, "charge": 0.25, "angle_from_the_leaving_atom": 109}, {"atoms": "Si2–Ge3", "group": "GeH₃", "length_ang": 2.393, "bond_order": 0.99, "charge": 0.25, "angle_from_the_leaving_atom": 111}, {"atoms": "Si2–Ge4", "group": "GeH₃", "length_ang": 2.39, "bond_order": 0.99, "charge": 0.26, "angle_from_the_leaving_atom": 109}]}, {"point": "saddle 1", "what": "Between the two ends of its descents, Si2–F7 forms, Si2–Ge5 breaks and H29 moves from F7 to O9.", "unstable_mode_per_cm": "103i", "that_mode_mostly_changes": ["Si2–Ge5"], "free_energy_at_25_C_kJ_per_mol": {"ωB97M-V": 108.9, "PBE0-D3(BJ)": 120.7, "r²SCAN-D4": 114.4, "LC-ωPBE-D3(BJ)": 130.9, "ωB97M-V in C-PCM": 122.5}, "energy_without_thermal_terms_by_ωB97M-V_kJ_per_mol": 53.9, "centre": "Si2", "centre's_charge": 0.6, "centre's_neighbours": [{"atoms": "Si2–Ge5", "group": "GeH₃, which leaves", "length_ang": 3.592, "bond_order": 0.06, "charge": -0.39}, {"atoms": "Si2–Ge1", "group": "GeH₃", "length_ang": 2.397, "bond_order": 0.97, "charge": 0.23, "angle_from_the_leaving_atom": 73}, {"atoms": "Si2–Ge3", "group": "GeH₃", "length_ang": 2.407, "bond_order": 0.96, "charge": 0.23, "angle_from_the_leaving_atom": 89}, {"atoms": "Si2–Ge4", "group": "GeH₃", "length_ang": 2.398, "bond_order": 0.97, "charge": 0.22, "angle_from_the_leaving_atom": 73}, {"atoms": "Si2–F7", "group": "F", "length_ang": 1.688, "bond_order": 0.54, "charge": -0.59, "hydrogen_bonds_accepted": 1, "angle_from_the_leaving_atom": 166}]}, {"point": "intermediate 1", "what": "an intermediate with the bond broken and a new group on the centre", "molecules": "Ge₃SiH₉F + GeH₃⁻ + F⁻ + NH₄⁺ + H₃O⁺ + 2 H₂O", "free_energy_at_25_C_kJ_per_mol": {"ωB97M-V": 101.2, "PBE0-D3(BJ)": 106.2, "r²SCAN-D4": 101.1, "LC-ωPBE-D3(BJ)": 120.2, "ωB97M-V in C-PCM": 116.9}, "energy_without_thermal_terms_by_ωB97M-V_kJ_per_mol": 45.6, "centre": "Si2", "centre's_charge": 0.63, "centre's_neighbours": [{"atoms": "Si2–Ge5", "group": "GeH₃, which leaves", "length_ang": 3.888, "bond_order": 0.05, "charge": -0.28}, {"atoms": "Si2–Ge1", "group": "GeH₃", "length_ang": 2.398, "bond_order": 0.96, "charge": 0.22, "angle_from_the_leaving_atom": 79}, {"atoms": "Si2–Ge3", "group": "GeH₃", "length_ang": 2.399, "bond_order": 0.96, "charge": 0.21, "angle_from_the_leaving_atom": 73}, {"atoms": "Si2–Ge4", "group": "GeH₃", "length_ang": 2.399, "bond_order": 0.96, "charge": 0.23, "angle_from_the_leaving_atom": 78}, {"atoms": "Si2–F6", "group": "F", "length_ang": 1.675, "bond_order": 0.55, "charge": -0.61, "hydrogen_bonds_accepted": 0, "angle_from_the_leaving_atom": 176}], "imaginary_modes_counted_as_real_per_cm": ["21i"]}, {"point": "saddle 2", "what": "Between the two ends of its descents, H34 moves from O11 to Ge5.", "unstable_mode_per_cm": "1156i", "that_mode_mostly_changes": ["O11–H34", "Ge5–H34"], "free_energy_at_25_C_kJ_per_mol": {"ωB97M-V": 108.5, "PBE0-D3(BJ)": 111.5, "r²SCAN-D4": 102.8, "LC-ωPBE-D3(BJ)": 121.5, "ωB97M-V in C-PCM": 121.8}, "energy_without_thermal_terms_by_ωB97M-V_kJ_per_mol": 58.5, "centre": "Si2", "centre's_charge": 0.63, "centre's_neighbours": [{"atoms": "Si2–Ge5", "group": "GeH₃, which leaves", "length_ang": 3.969, "bond_order": 0.04, "charge": -0.07}, {"atoms": "Si2–Ge1", "group": "GeH₃", "length_ang": 2.401, "bond_order": 0.96, "charge": 0.21, "angle_from_the_leaving_atom": 74}, {"atoms": "Si2–Ge3", "group": "GeH₃", "length_ang": 2.4, "bond_order": 0.96, "charge": 0.22, "angle_from_the_leaving_atom": 77}, {"atoms": "Si2–Ge4", "group": "GeH₃", "length_ang": 2.402, "bond_order": 0.96, "charge": 0.23, "angle_from_the_leaving_atom": 77}, {"atoms": "Si2–F6", "group": "F", "length_ang": 1.668, "bond_order": 0.56, "charge": -0.61, "hydrogen_bonds_accepted": 0, "angle_from_the_leaving_atom": 178}], "other_changing_bonds": [{"atoms": "Ge5–H34", "length_ang": 1.876, "bond_order": 0.53}, {"atoms": "O11–H34", "length_ang": 1.234, "bond_order": 0.4}]}, {"point": "the products' complex", "molecules": "Ge₃SiH₉F + GeH₄ + F⁻ + NH₄⁺ + 3 H₂O", "free_energy_at_25_C_kJ_per_mol": {"ωB97M-V": -4.4, "PBE0-D3(BJ)": 22.9, "r²SCAN-D4": 10.5, "LC-ωPBE-D3(BJ)": 6.2, "ωB97M-V in C-PCM": 8.0}, "energy_without_thermal_terms_by_ωB97M-V_kJ_per_mol": -58.4, "centre": "Si2", "centre's_charge": 0.65, "centre's_neighbours": [{"atoms": "Si2–Ge5", "group": "GeH₄, which leaves", "length_ang": 4.449, "bond_order": 0, "charge": 0.39}, {"atoms": "Si2–Ge1", "group": "GeH₃", "length_ang": 2.396, "bond_order": 0.96, "charge": 0.22}, {"atoms": "Si2–Ge3", "group": "GeH₃", "length_ang": 2.394, "bond_order": 0.96, "charge": 0.22}, {"atoms": "Si2–Ge4", "group": "GeH₃", "length_ang": 2.398, "bond_order": 0.96, "charge": 0.23}, {"atoms": "Si2–F6", "group": "F", "length_ang": 1.675, "bond_order": 0.55, "charge": -0.62, "hydrogen_bonds_accepted": 0}]}], "barrier": {"at_25_C_kJ_per_mol": {"ωB97M-V": 108.9, "PBE0-D3(BJ)": 120.7, "r²SCAN-D4": 114.4, "LC-ωPBE-D3(BJ)": 130.9, "ωB97M-V in C-PCM": 122.5}, "range_over_the_methods_kJ_per_mol": 22.0, "that_range_as_percent_of_ωB97M-V's_barrier": 20, "by_ωB97M-V_it_runs": "from the separate reactants to saddle 1", "its_parts_by_ωB97M-V_kJ_per_mol": {"energy_in_a_vacuum": 80.4, "the_continuum": -26.6, "zero_point_energy": 0.0, "thermal_enthalpy": 0.7, "minus_T_times_entropy": 54.4}, "the_same_rise_by_the_structures'_B3LYP-D4_kJ_per_mol": 133.9}, "rates": [{"celsius": 25, "barrier_by_ωB97M-V_kJ_per_mol": 108.9, "log10_of_the_rate_per_second_with_1_mol_per_L_of_etchant_with_its_parts_together": {"ωB97M-V": -6.3, "PBE0-D3(BJ)": -8.3, "r²SCAN-D4": -7.2, "LC-ωPBE-D3(BJ)": -10.1, "ωB97M-V in C-PCM": -8.7}}, {"celsius": 80, "barrier_by_ωB97M-V_kJ_per_mol": 119.1, "log10_of_the_rate_per_second_with_1_mol_per_L_of_etchant_with_its_parts_together": {"ωB97M-V": -4.7, "PBE0-D3(BJ)": -6.5, "r²SCAN-D4": -5.6, "LC-ωPBE-D3(BJ)": -8.0, "ωB97M-V in C-PCM": -6.8}}], "another_path": {"mechanism": "associative: the centre takes a new group, and the bond breaks afterwards", "points": ["the reactants' complex", {"point": "saddle 3", "what": "Between the two ends of its descents, Si2–F7 forms, H30 moves from O10 to O9 and H32 moves from F7 to O10.", "unstable_mode_per_cm": "508i", "that_mode_mostly_changes": ["O10–H30", "O9–H30"], "free_energy_at_25_C_kJ_per_mol": {"ωB97M-V": 85.5, "PBE0-D3(BJ)": 84.5, "r²SCAN-D4": 77.2, "LC-ωPBE-D3(BJ)": 92.2, "ωB97M-V in C-PCM": 101.9}, "energy_without_thermal_terms_by_ωB97M-V_kJ_per_mol": 27.4, "centre": "Si2", "centre's_charge": 0.36, "centre's_neighbours": [{"atoms": "Si2–Ge5", "group": "GeH₃, which leaves", "length_ang": 2.398, "bond_order": 0.95, "charge": 0.21}, {"atoms": "Si2–Ge1", "group": "GeH₃", "length_ang": 2.392, "bond_order": 0.96, "charge": 0.22, "angle_from_the_leaving_atom": 116}, {"atoms": "Si2–Ge3", "group": "GeH₃", "length_ang": 2.398, "bond_order": 0.95, "charge": 0.2, "angle_from_the_leaving_atom": 128}, {"atoms": "Si2–Ge4", "group": "GeH₃", "length_ang": 2.561, "bond_order": 0.73, "charge": -0.01, "angle_from_the_leaving_atom": 89}, {"atoms": "Si2–F7", "group": "F", "length_ang": 1.896, "bond_order": 0.28, "charge": -0.67, "hydrogen_bonds_accepted": 1, "angle_from_the_leaving_atom": 90}], "other_changing_bonds": [{"atoms": "O9–H30", "length_ang": 1.169, "bond_order": 0.46}, {"atoms": "O10–H30", "length_ang": 1.257, "bond_order": 0.38}]}, {"point": "intermediate 2", "what": "an adduct", "molecules": "Ge₄SiH₁₂F⁻ + HF + NH₄⁺ + 3 H₂O", "free_energy_at_25_C_kJ_per_mol": {"ωB97M-V": 73.3, "PBE0-D3(BJ)": 77.4, "r²SCAN-D4": 74.0, "LC-ωPBE-D3(BJ)": 83.5, "ωB97M-V in C-PCM": 78.2}, "energy_without_thermal_terms_by_ωB97M-V_kJ_per_mol": 17.2, "centre": "Si2", "centre's_charge": 0.37, "centre's_neighbours": [{"atoms": "Si2–Ge5", "group": "GeH₃, which leaves", "length_ang": 2.567, "bond_order": 0.73, "charge": -0.02}, {"atoms": "Si2–Ge1", "group": "GeH₃", "length_ang": 2.394, "bond_order": 0.95, "charge": 0.22, "angle_from_the_leaving_atom": 90}, {"atoms": "Si2–Ge3", "group": "GeH₃", "length_ang": 2.395, "bond_order": 0.95, "charge": 0.2, "angle_from_the_leaving_atom": 89}, {"atoms": "Si2–Ge4", "group": "GeH₃", "length_ang": 2.394, "bond_order": 0.95, "charge": 0.2, "angle_from_the_leaving_atom": 89}, {"atoms": "Si2–F7", "group": "F", "length_ang": 1.89, "bond_order": 0.28, "charge": -0.66, "hydrogen_bonds_accepted": 1, "angle_from_the_leaving_atom": 180}]}, {"point": "saddle 4", "what": "Between the two ends of its descents, Si2–Ge5 breaks.", "unstable_mode_per_cm": "114i", "that_mode_mostly_changes": ["Si2–Ge5"], "free_energy_at_25_C_kJ_per_mol": {"ωB97M-V": 109.8, "PBE0-D3(BJ)": 122.3, "r²SCAN-D4": 116.0, "LC-ωPBE-D3(BJ)": 132.5, "ωB97M-V in C-PCM": 122.4}, "energy_without_thermal_terms_by_ωB97M-V_kJ_per_mol": 55.0, "centre": "Si2", "centre's_charge": 0.61, "centre's_neighbours": [{"atoms": "Si2–Ge5", "group": "GeH₃, which leaves", "length_ang": 3.64, "bond_order": 0.05, "charge": -0.39}, {"atoms": "Si2–Ge1", "group": "GeH₃", "length_ang": 2.399, "bond_order": 0.96, "charge": 0.22, "angle_from_the_leaving_atom": 73}, {"atoms": "Si2–Ge3", "group": "GeH₃", "length_ang": 2.406, "bond_order": 0.96, "charge": 0.23, "angle_from_the_leaving_atom": 88}, {"atoms": "Si2–Ge4", "group": "GeH₃", "length_ang": 2.399, "bond_order": 0.97, "charge": 0.22, "angle_from_the_leaving_atom": 73}, {"atoms": "Si2–F7", "group": "F", "length_ang": 1.681, "bond_order": 0.55, "charge": -0.59, "hydrogen_bonds_accepted": 1, "angle_from_the_leaving_atom": 168}]}, "intermediate 1", "saddle 2", "the products' complex"], "barrier_at_25_C_kJ_per_mol": {"ωB97M-V": 109.8, "PBE0-D3(BJ)": 122.3, "r²SCAN-D4": 116.0, "LC-ωPBE-D3(BJ)": 132.5, "ωB97M-V in C-PCM": 122.4}}, "net_reaction": {"about": "That bond's reaction with the neutral reagent, between separate molecules in the continuum with no explicit water, each at 1 mol/L but for water, which is pure. Against eight measured equilibria, ωB97M-V's net reactions are 28 kJ/mol (109%) too favourable for the four in which HF replaces a borate's OH, and 6 (47%) off on average for the rest. Against the NBS tables (Wagman et al., J. Phys. Chem. Ref. Data 11, Suppl. 2, 1982), ωB97M-V in SMD hydrates a lone HF 14 kJ/mol (43%) too weakly, and a water 4 kJ/mol (16%) too strongly, which by itself makes the side with HF too high.", "smiles": "F + [GeH3][Si]([GeH3])([GeH3])[GeH3] >> F[Si]([GeH3])([GeH3])[GeH3] + [GeH4]", "free_energy_at_25_C_kJ_per_mol": {"ωB97M-V": -72.3, "PBE0-D3(BJ)": -52.2, "r²SCAN-D4": -69.0, "LC-ωPBE-D3(BJ)": -60.0, "CCSD(T)": -64.9, "ωB97M-V in C-PCM": -71.3}, "energy_without_thermal_terms_by_ωB97M-V_kJ_per_mol": -59.8}, "starts_in_the_search": 9240, "series": ["Si–GeH₃, with H or GeH₃ on the centre, in which what changes is the number of GeH₃ groups on the centre", "Si–GeH₃, with OH or GeH₃ on the centre, in which what changes is the number of GeH₃ groups on the centre", "Si–GeH₃, with F or GeH₃ on the centre, in which what changes is the number of GeH₃ groups on the centre", "Si–GeH₃, with GeH₃ or OSiH₃ on the centre, in which what changes is the number of OSiH₃ groups on the centre", "Si(GeH₃)₃–GeH₃ with each etchant"], "structures_ang": {"the separate cluster": ["Ge 1.841 -1.456 0.457", "Si -0.002 -0.003 0.002", "Ge -2.052 -1.191 0.312", "Ge 0.139 0.776 -2.253", "Ge 0.071 1.870 1.486", "H 1.792 -1.970 1.913", "H 1.818 -2.680 -0.484", "H 3.182 -0.719 0.255", "H -2.167 -1.719 1.758", "H -2.137 -2.396 -0.649", "H -3.263 -0.273 0.038", "H 0.094 -0.407 -3.244", "H -1.035 1.722 -2.582", "H 1.457 1.546 -2.484", "H 1.375 2.672 1.290", "H -1.120 2.818 1.228", "H 0.008 1.409 2.958"], "the reactants' complex": ["Ge 0.887 -2.962 -0.603", "Si 1.970 -0.907 -0.036", "Ge 2.235 0.390 -2.029", "Ge 4.118 -1.352 0.914", "Ge 0.632 0.253 1.570", "F -3.769 1.786 1.599", "F -3.701 -0.084 0.259", "N -1.804 0.239 -1.660", "O -2.552 -2.276 1.341", "O -0.605 2.715 -1.115", "O -1.603 3.392 1.351", "H -0.430 -2.684 -1.361", "H 0.543 -3.778 0.662", "H 1.782 -3.833 -1.510", "H 2.456 1.881 -1.690", "H 3.451 -0.101 -2.843", "H 0.986 0.288 -2.930", "H 5.009 -2.121 -0.085", "H 4.837 -0.037 1.285", "H 3.984 -2.203 2.195", "H 1.128 1.702 1.767", "H -0.846 0.300 1.145", "H 0.712 -0.468 2.934", "H -1.151 -0.550 -1.614", "H -2.560 0.105 -0.947", "H -1.294 1.137 -1.468", "H -2.215 0.272 -2.599", "H -3.740 0.917 0.982", "H -1.600 -2.097 1.314", "H -2.963 -1.466 0.961", "H -0.929 2.978 -0.216", "H 0.361 2.688 -1.039", "H -0.947 3.074 1.991", "H -2.381 2.802 1.476"], "saddle 1": ["Ge -0.082 -2.156 -1.750", "Si 0.535 0.160 -1.734", "Ge 2.224 0.600 -3.392", "Ge 0.939 1.479 0.229", "Ge 2.973 -1.601 0.230", "F -2.391 -0.684 1.182", "F -0.855 0.884 -2.361", "N 0.018 -1.771 2.111", "O -2.910 0.921 -0.460", "O -2.520 3.046 1.052", "O -2.295 1.271 3.143", "H 1.122 -3.040 -2.123", "H -1.142 -2.310 -2.872", "H -0.709 -2.673 -0.446", "H 3.390 1.421 -2.809", "H 1.584 1.418 -4.538", "H 2.788 -0.704 -3.989", "H 0.360 2.887 -0.067", "H 2.451 1.645 0.469", "H 0.271 0.961 1.510", "H 3.516 -0.983 -1.138", "H 3.610 -3.047 -0.023", "H 4.183 -1.038 1.110", "H -2.610 0.042 0.369", "H 0.850 -1.662 1.467", "H 0.220 -1.297 2.999", "H -0.833 -1.356 1.684", "H -0.138 -2.769 2.291", "H -2.287 0.918 -1.213", "H -2.765 1.794 0.025", "H -2.418 2.520 1.884", "H -1.635 3.400 0.870", "H -2.377 0.485 2.564", "H -3.069 1.238 3.727"], "intermediate 1": ["Ge 1.819 3.373 -1.716", "Si 0.186 1.690 -2.218", "Ge -1.396 1.240 -0.472", "Ge 1.060 -0.270 -3.289", "Ge 2.160 -0.015 0.665", "F -0.759 2.404 -3.403", "F -1.123 -2.043 2.842", "N -0.630 0.535 3.231", "O -1.045 -3.121 -0.724", "O -2.998 -2.168 0.937", "O 0.559 -2.786 1.278", "H 1.569 4.622 -2.596", "H 3.248 2.871 -1.999", "H 1.739 3.809 -0.239", "H -1.439 2.395 0.552", "H -1.062 -0.055 0.285", "H -2.810 1.094 -1.081", "H 2.601 -0.238 -3.346", "H 0.527 -0.368 -4.738", "H 0.643 -1.555 -2.547", "H 1.588 0.692 -0.664", "H 1.679 1.178 1.624", "H 3.643 0.544 0.490", "H -0.155 -2.466 2.006", "H -1.414 1.104 2.892", "H -0.848 -0.493 3.098", "H 0.215 0.779 2.688", "H -0.469 0.741 4.222", "H -0.838 -2.476 -1.420", "H -1.837 -2.757 -0.249", "H -3.207 -1.256 0.683", "H -2.369 -2.080 1.696", "H 0.007 -2.945 0.430", "H 1.157 -1.977 1.083"], "saddle 2": ["Ge -1.475 1.315 -0.596", "Si 0.172 1.758 -2.286", "Ge 1.863 3.338 -1.650", "Ge 1.011 -0.228 -3.345", "Ge 2.089 -0.088 0.658", "F -0.682 2.541 -3.487", "F -1.165 -1.925 2.936", "N -0.720 0.628 3.178", "O -0.991 -3.271 -0.643", "O -2.933 -2.251 1.013", "O 0.661 -2.745 1.406", "H -1.313 -0.096 -0.007", "H -2.887 1.427 -1.214", "H -1.380 2.331 0.562", "H 1.709 4.622 -2.500", "H 3.278 2.773 -1.886", "H 1.733 3.727 -0.165", "H 2.551 -0.279 -3.310", "H 0.557 -0.261 -4.823", "H 0.473 -1.498 -2.656", "H 1.490 0.625 -0.627", "H 1.888 1.102 1.683", "H 3.623 0.088 0.347", "H -0.048 -2.432 2.070", "H -1.416 1.164 2.647", "H -0.919 -0.421 3.092", "H 0.211 0.834 2.791", "H -0.750 0.919 4.161", "H -0.809 -2.638 -1.355", "H -1.766 -2.894 -0.152", "H -3.151 -1.362 0.693", "H -2.314 -2.098 1.776", "H 0.135 -2.987 0.587", "H 1.275 -1.719 1.100"], "the products' complex": ["Ge 0.929 -0.937 -1.188", "Si -0.214 0.980 -2.058", "Ge -1.342 2.470 -0.561", "Ge -1.491 0.488 -4.027", "Ge 2.985 1.900 0.893", "F 1.047 1.919 -2.634", "F -2.020 -1.188 1.368", "N -0.172 0.073 2.716", "O 1.445 -2.276 2.961", "O -2.343 -0.454 -1.085", "O -0.568 -3.347 1.422", "H 1.225 -0.816 0.317", "H 2.285 -1.077 -1.918", "H 0.130 -2.234 -1.425", "H -1.476 1.915 0.868", "H -2.762 2.770 -1.087", "H -0.579 3.812 -0.481", "H -0.720 0.920 -5.296", "H -2.844 1.231 -4.020", "H -1.783 -1.023 -4.142", "H 3.236 0.806 1.945", "H 3.424 1.395 -0.490", "H 3.789 3.161 1.262", "H -1.157 -2.541 1.370", "H -0.513 0.459 3.600", "H -0.972 -0.371 2.167", "H 0.253 0.825 2.164", "H 0.537 -0.669 2.900", "H 2.246 -2.201 2.419", "H 0.787 -2.738 2.381", "H -2.213 -0.736 -0.134", "H -2.385 -1.284 -1.582", "H -0.248 -3.472 0.515", "H 1.487 2.243 0.861"], "saddle 3": ["Ge 2.838 -1.971 -2.208", "Si 1.220 -0.848 -0.848", "Ge 1.796 1.358 -0.105", "Ge 2.274 -1.811 1.277", "Ge -0.785 -2.077 -0.382", "F -2.694 1.566 1.287", "F 0.393 -0.092 -2.377", "N -0.965 0.374 2.858", "O -3.365 0.574 -0.852", "O -1.595 1.580 -2.161", "O -1.364 3.351 -0.158", "H 2.625 -1.815 -3.735", "H 2.849 -3.490 -1.907", "H 4.265 -1.457 -1.899", "H 1.575 2.479 -1.151", "H 3.295 1.394 0.283", "H 1.022 1.782 1.167", "H 2.112 -3.350 1.518", "H 1.713 -1.208 2.612", "H 3.817 -1.603 1.447", "H -0.457 -3.591 -0.367", "H -1.936 -1.894 -1.407", "H -1.382 -1.761 1.009", "H -3.126 0.932 0.096", "H -1.381 -0.475 3.255", "H -0.112 0.115 2.349", "H -1.661 0.847 2.203", "H -0.714 1.011 3.622", "H -3.272 -0.394 -0.831", "H -2.518 1.000 -1.535", "H -1.342 2.293 -1.509", "H -0.817 0.961 -2.240", "H -0.479 3.474 0.219", "H -1.831 2.743 0.471"], "intermediate 2": ["Ge 0.341 -3.998 1.151", "Si 0.555 -1.668 0.641", "Ge 1.978 -1.009 -1.169", "Ge -0.624 -0.075 1.985", "Ge 2.557 -1.500 2.240", "F -3.551 1.391 -1.012", "F -0.922 -1.786 -0.531", "N -2.003 3.192 0.429", "O -1.972 0.002 -2.101", "O 0.052 1.589 -3.023", "O 0.565 2.661 -0.511", "H 1.598 -4.775 0.688", "H -0.882 -4.703 0.510", "H 0.237 -4.220 2.680", "H 2.544 0.415 -0.949", "H 1.321 -1.021 -2.573", "H 3.207 -1.949 -1.247", "H -2.003 0.365 1.437", "H 0.211 1.213 2.195", "H -0.872 -0.657 3.399", "H 3.342 -0.144 2.209", "H 3.701 -2.551 2.034", "H 2.232 -1.658 3.765", "H -2.834 0.755 -1.493", "H -2.258 4.167 0.241", "H -2.651 2.552 -0.078", "H -1.018 3.008 0.105", "H -2.071 3.014 1.436", "H -1.554 -0.659 -1.483", "H -1.237 0.562 -2.456", "H 0.774 1.046 -3.378", "H -0.174 2.215 -3.730", "H 0.967 1.942 0.003", "H 0.445 2.285 -1.413"], "saddle 4": ["Ge -0.334 -1.267 -1.368", "Si 0.893 0.790 -1.224", "Ge 2.467 0.996 -3.032", "Ge 1.811 1.643 0.821", "Ge 2.996 -1.837 0.162", "F -1.751 0.157 2.055", "F -0.274 1.944 -1.591", "N 0.419 -1.599 2.504", "O -3.505 -0.930 0.885", "O -2.148 2.477 0.500", "O -4.299 1.138 -0.553", "H -1.584 -0.980 -2.238", "H -0.821 -1.831 -0.025", "H 0.503 -2.339 -2.089", "H 3.867 1.397 -2.527", "H 1.966 2.106 -3.986", "H 2.588 -0.311 -3.840", "H 1.593 3.177 0.788", "H 3.326 1.385 0.898", "H 1.139 1.106 2.095", "H 3.411 -1.136 -1.211", "H 3.243 -3.323 -0.377", "H 4.438 -1.664 0.831", "H -2.533 -0.359 1.535", "H 1.144 -1.589 1.733", "H 0.871 -1.351 3.391", "H -0.343 -0.923 2.302", "H 0.026 -2.543 2.581", "H -3.121 -1.592 0.285", "H -3.889 -0.210 0.296", "H -1.874 1.750 1.095", "H -1.503 2.451 -0.229", "H -5.134 1.532 -0.258", "H -3.587 1.736 -0.208"]}, "run_times": ["search by a learned potential (OrbMol-v2) plus a model of solvation (34 atoms): 1,015 s on 32 vCPUs (AMD EPYC).", "convergence of saddles, with the descents to their ends, by B3LYP-D4 in C-PCM water, in PySCF, 4 runs (34 atoms): 1,498 to 3,645 s each on 16 vCPUs (AMD EPYC, Intel Xeon).", "relaxation of the lowest candidates by B3LYP-D4 in C-PCM water, in PySCF, 5 runs (34 atoms): 970 to 1,124 s each on 16 vCPUs (AMD EPYC, Intel Xeon).", "vibrations by B3LYP-D4 in C-PCM water, in PySCF, 8 runs (34 atoms): 1,440 to 2,770 s each on 32 vCPUs (AMD EPYC, Intel Xeon).", "def2-TZVPD single points in PySCF, in four functionals in SMD water, and in ωB97M-V also in C-PCM and a vacuum, 9 runs (34 atoms): 993 to 1,626 s each on 8 vCPUs (AMD EPYC, Intel Xeon).", "search by a learned potential (OrbMol-v2) plus a model of solvation, 3 runs (14 to 17 atoms): 27 to 483 s each on 16 vCPUs (AMD EPYC).", "relaxation of the lowest candidates by B3LYP-D4 in C-PCM water, in PySCF, 2 runs (14 to 17 atoms): 53 to 55 s each on 8 vCPUs (AMD EPYC, Intel Xeon).", "vibrations by B3LYP-D4 in C-PCM water, in PySCF, 3 runs (14 to 17 atoms): 161 to 313 s each on 16 vCPUs (AMD EPYC, Intel Xeon).", "relaxation of the lowest candidates by B3LYP-D4 in C-PCM water, in PySCF, 3 runs (2 to 17 atoms): 12 to 150 s each on 4 vCPUs (AMD EPYC).", "search by a learned potential (OrbMol-v2) plus a model of solvation, 2 runs (2 to 5 atoms): 11 to 15 s each on 4 vCPUs (AMD EPYC).", "vibrations by B3LYP-D4 in C-PCM water, in PySCF, 2 runs (2 to 5 atoms): 7 to 17 s each on 4 vCPUs (AMD EPYC).", "def2-TZVPD single points in PySCF, in four functionals in SMD water, and in ωB97M-V also in C-PCM and a vacuum, 5 runs (2 to 17 atoms): 11 to 274 s each on 4 vCPUs (AMD EPYC)."]}